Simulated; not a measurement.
{"formula": "Sr2CdP2", "space_group": "Cmc2_1", "property": "refractive index and optical absorption", "method": {"name": "r²SCAN+rVV10 by independent particles, moved to HSE06's gap, without excitons, local fields, phonons or spin–orbit coupling", "program": "dft", "known_error": "In our tests on 54 crystals with direct gaps over 1.2 eV, it missed the refractive index measured below the gap by 3% on average, while Abbe numbers were about a quarter too high, and absorption near the edge was often only half the measured."}, "notes": ["The onsets share the error of HSE06's gap. In our tests on 150 semiconductors to which it gave 1 to 4 eV, HSE06 missed the measured gap by 0.3 eV on average, and was up to about 1 eV too narrow in ionic ones.", "The remaining notes are on the crystal's structure and ground state.", "The gap in r²SCAN+rVV10 is typically 20 to 30% too narrow, by our tests."], "caution": "Some of these results are doubtful; see the notes after them.", "values": {"refractive_index_at_long_wavelengths": 2.84, "electronic_permittivity": 8.05, "refractive_index_at_589_nm": 3.34, "refractive_index_at_589_nm_by_polarisation": {"along a": 3.28, "along b": 3.39, "along c": 3.36}, "birefringence_at_long_wavelengths": 0.032, "birefringence_at_589_nm": 0.114, "abbe_number": null, "onset_of_direct_absorption_at_1_per_μm_eV": 1.87, "onset_above_band_gap_eV": 0.21, "onset_of_direct_absorption_at_10_per_μm_eV": 2.55, "direct_absorption_at_589_nm_per_μm": 2.8, "efficiency_of_an_ideal_solar_cell_0.5_μm_thick_by_direct_absorption_percent": 22.7}, "structure": {"cell": {"a": 4.33, "b": 16.498, "c": 7.479}, "sites": [["Sr", "4a", 0, 0.0369, 0], ["Sr", "4a", 0, 0.2033, 0.3415], ["Cd", "4a", 0, 0.4039, 0.1537], ["P", "4a", 0, 0.1747, 0.743], ["P", "4a", 0, 0.4389, 0.7966]], "relaxed_in": "r²SCAN+rVV10", "starting_structure": "a calculated one, made by putting other elements into a structure from the Materials Project or the Crystallography Open Database and relaxing it with the learned potential PET-OMat"}, "ground_state": {"method": "r²SCAN+rVV10", "program": "dft", "energy_above_hull_meV_per_atom": 0, "magnetic_order": "none"}, "notes_on_the_results": {"notes": ["Every transition is moved up by 0.34 eV, which makes the least direct gap 1.66 eV, as in HSE06. That is also its band gap.", "The transition across r²SCAN+rVV10's least direct gap, at Γ, is weak: its Kane energy 2|p|²/m is 0.73 eV, as a mean over polarisations (2.2 along a, 0.00 along b and 0.00 along c). The first transition at that point whose mean Kane energy is 1 eV or more lies 0.18 eV higher.", "Some polarisation reaches 1 per μm at 1.86 eV, and at 2.19 eV all of them do, a spread of 0.33 eV. By axis, it is first reached at 2.19 eV along a, 1.86 eV along b and 1.86 eV along c.", "Up to 9 eV, the mean ε₂, smoothed by 0.1 eV, has a peak of 13 at 4.2 eV.", "Light of 589 nm lies above the direct gap, so the index there is the real part of a complex one, which we haven't tested and which can change fast with the wavelength. The mean index rises by 0.3085 from 656 to 486 nm, for an Abbe number of 7.6, which doesn't count, since the crystal absorbs at or near those wavelengths.", "Sunlight (AM1.5G) offers 23.8 mA/cm² above the band gap of 1.66 eV, of which a film 500 nm thick on a mirror, with no reflection at its front, absorbs 18.3. With only the radiative loss of a perfect absorber with that gap, a film's efficiency would be 22.7%."]}, "run_times": {"this_property": ["HSE06 single point with band energies (10 atoms, 80 k-points, bands at 1 k-point): 20 s on 16 vCPUs (AMD EPYC).", "r²SCAN+rVV10 single point with independent-particle optics (10 atoms, 60 k-points, 30-point k-mesh for the optics, 119 bands, k·p interpolation between the k-points): 59 s on 4 vCPUs (Intel Xeon).", "r²SCAN+rVV10 single point with independent-particle optics (10 atoms, 60 k-points, 1 k-point for the optics, 36 empty bands): 40 s on 4 vCPUs (Intel Xeon).", "Together these used 12 vCPU-minutes."]}}